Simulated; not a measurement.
{"formula": "KCuNpS3", "space_group": "Cmcm", "property": "surface energy and band edges", "of": {"face": "(0 1 0)", "termination": "K, with 2 S at 1.86 Å beneath it as cut"}, "method": {"name": "r²SCAN on a slab", "program": "dft", "known_error": "Magnets with a gap are untested, and on ten faces of other crystals ionisation energies were on average 0.8 eV too low in r²SCAN and 0.4 eV off in HSE06, and up to 1.7 and 1.1 too low."}, "notes": ["The slab was started in the crystal's magnetic order, and no other was tried at the face.", "Its f electrons can settle in other orbitals than the crystal's, which isn't checked directly. In our tests that moved a metal's surface energy by about 0.1 J/m², and made an oxide's far too high.", "The moments are sizes, for each element's outermost atoms, however deep those lie. Each is within a sphere whose radius is about 0.4 of its atom's shortest bond, so a change in that bond at the face changes the value by that alone.", "The cut isn't flat, but goes round some atoms.", "The cut breaks 19.5 K–S (3.22 to 3.65 Å) bonds per nm², for the two new faces together.", "The slab's atoms weren't shaken in DFT, so any distortion that orders the orbitals at the face may have been missed. In our tests with a U on six faces whose ions have a choice of orbitals, shaking lowered two surface energies, by 12 and 23%.", "The slab is bare and stoichiometric. A learned potential (PET-OMat) chose its cut and starting positions, from which r²SCAN relaxed it, with its middle held. A reconstruction may have been missed.", "The remaining notes are on the crystal's structure and ground state.", "A partly filled 5f shell has several states in r²SCAN, and a calculation can end in one that is up to 0.1 eV per atom above the lowest, with another gap and another ranking of the magnetic orders.", "The ground state's moments on neptunium are the spins alone, without the orbital moments that spin–orbit coupling brings. The real moments on neptunium, and their order, may be quite different, or they may vanish.", "r²SCAN puts the filled 5f levels of neptunium too high and the empty ones too low, so the real gap may be much wider than r²SCAN's.", "r²SCAN can choose the wrong magnetic order, or give one to a crystal that really has none."], "caution": "The crystal's structure or ground state is in some doubt; see the notes after the results.", "structure": {"cell": {"a": 3.982, "b": 13.916, "c": 10.31}, "sites": [["K", "4c", 0, 0.2569, 0.25], ["Cu", "4c", 0, 0.5329, 0.25], ["Np", "4a", 0, 0, 0], ["S", "4c", 0, 0.939, 0.25], ["S", "8f", 0, 0.3768, 0.5644]], "relaxed_in": "r²SCAN", "starting_structure": "a measured one from the Crystallography Open Database", "slab": {"atoms": 36, "thickness_A": 20.9, "surface_cell": {"a": 3.98, "b": 10.31, "gamma": 90.0}}}, "values": {"surface_energy_J_per_m2": 0.35, "ionisation_energy_eV": 2.99, "electron_affinity_eV": 2.06, "gap_at_face_eV": 0.93, "tensile_surface_stress_averaged_over_directions_N_per_m": -0.2, "outer_atoms_move_out_from_slab_middle_A": {"K": -0.41}, "moment_within_spheres_of_topmost_atoms_μB": {"Np": 2.97}, "their_moment_within_spheres_in_the_crystal_μB": {"Np": 2.98}}, "ground_state": {"method": "r²SCAN", "program": "dft", "energy_above_hull_meV_per_atom": 0, "magnetic_order": "ferromagnetic", "kind_of_order_is_decided_in_this_method": false}, "notes_on_the_results": {"notes": ["A calculation of the band edges in HSE06 failed.", "The values leave out spin–orbit coupling, which takes the crystal's gap from 0.93 to 0.85 eV, and can move both band edges.", "Another cut of this face gives 0.44 J/m².", "The remaining notes are on the crystal's structure and ground state.", "The magnetic order is undecided, since the states that were compared may fill their orbitals differently.", "An earlier run with moments ended about 31 meV per atom below the ground state that is given, in a state of the electrons that the final runs didn't find again. So the crystal's energy is probably too high by about that, and the differences between its magnetic orders are in doubt."]}, "run_times": {"this_property": ["The learned potential PET-OMat, first guess at the structure, which DFT may not use (12 atoms): 10 s on 4 vCPUs (AMD EPYC).", "The learned potential PET-OMat, screening and relaxations of candidate slabs, 3 runs (at most 96 atoms): from 44 s (1 face) to 5.4 min (14 faces) on 16 vCPUs (AMD EPYC), summing to 7.0 min.", "r²SCAN relaxation in a fixed cell, 9 runs (spin-polarised, cell with vacuum): from 4.7 min (24 atoms, 18 k-points, 4 steps) to 67 min (48 atoms, 30 k-points, 4 steps) on 16 vCPUs (AMD EPYC), summing to 3.3 h.", "r²SCAN relaxation in a fixed cell (36 atoms, 12 k-points, spin-polarised, cell with vacuum, 6 steps): 55 min on 32 vCPUs (AMD EPYC).", "r²SCAN single point, 11 runs (spin-polarised): from 2.1 min (24 atoms, 24 k-points, cell with vacuum) to 90 min (48 atoms, 56 k-points, cell with vacuum) on 16 vCPUs, summing to 3.3 h.", "r²SCAN single point, 4 runs (spin-polarised): from 2.4 min (12 atoms, 120 k-points) to 5.7 min (24 atoms, 10 k-points, cell with vacuum) on 4 vCPUs (AMD EPYC), summing to 16 min.", "r²SCAN single point (36 atoms, 56 k-points, spin-polarised, cell with vacuum): 37 min on 32 vCPUs (Intel Xeon).", "r²SCAN single point with band energies, 3 runs (36 atoms, spin-polarised, cell with vacuum): from 5.0 min to 21 min (both of those: 24 k-points, bands at 21 k-points) on 16 vCPUs (AMD EPYC), summing to 45 min.", "r²SCAN single point with band energies, 2 runs (12 atoms, bands at 1 k-point, spin-polarised): 57 s (24 k-points) and 5.6 min (96 k-points) on 4 vCPUs (AMD EPYC).", "HSE06 single point with band energies, 2 runs (12 atoms, 24 k-points, bands at 3 k-points, spin-polarised): 4.9 to 5.0 min each on 16 vCPUs (AMD EPYC).", "PBEsol+U single point, 2 runs (12 atoms, 12 k-points, spin-polarised): 11 to 27 s each on 4 vCPUs (AMD EPYC).", "PBEsol+U search for the lowest filling of the orbitals (12 atoms, 12 k-points, spin-polarised, light settings): 2.3 min on 4 vCPUs (AMD EPYC).", "HSE06 single point, with its SCF unconverged, 6 runs (24 atoms, spin-polarised, cell with vacuum): from 3.5 min (15 k-points) to 6.9 min (10 k-points) on 16 vCPUs (AMD EPYC), summing to 31 min.", "r²SCAN relaxation in a fixed cell, with its SCF unconverged (36 atoms, 12 k-points, spin-polarised, cell with vacuum, 4 steps): 20 min on 16 vCPUs (AMD EPYC).", "r²SCAN single point, with its SCF unconverged (36 atoms, 56 k-points, spin-polarised, cell with vacuum): 29 min on 16 vCPUs (AMD EPYC).", "Together these used 193 vCPU-hours.", "These runs were for 5 cuts of its faces together."]}}